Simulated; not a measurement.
{"formula": "Y2AuIn3", "space_group": "Pmm2", "property": "Bader charges", "method": {"name": "r²SCAN, with Bader's analysis of the density", "program": "our DFT code", "known_error": "In our tests on over 100 crystals, our DFT code's and VASP's mean charges of an element differed by 0.01 e in the median, and by about 0.3 e at most, in perchlorates, where our DFT code's match a calculation with all the electrons."}, "notes": ["Sites are numbered by element in the order of the structure's list, and are given only where an element's atoms differ by 0.05 e or more.", "A Bader charge is not an oxidation state: in a salt it's usually smaller, and in an alloy it also counts how the atoms share the space.", "Our own script averages the atoms' charges, and gives any maximum of the density on a bond between two like atoms of a non-metal or metalloid to those atoms.", "Electrons between the atoms, as in an electride, count as an atom's unless the density has a maximum there.", "The values leave out spin–orbit coupling."], "caution": "The crystal's structure or ground state is in some doubt; see the notes after the results.", "values": {"mean_charges_e": {"Y": 1.57, "Au": -1.34, "In": -0.6}, "charges_of_unlike_sites_e": {"Y1": 1.54, "Y2": 1.59, "In1": -0.54, "In2": -0.45, "In3": -0.79}, "mean_basin_volumes_Å3": {"Y": 17.5, "Au": 28.5, "In": 27.2}}, "structure": {"cell": {"a": 3.607, "b": 4.829, "c": 8.337}, "sites": [["Y", "1a", 0, 0, 0], ["Y", "1b", 0, 0.5, 0.4806], ["Au", "1c", 0.5, 0, 0.3192], ["In", "1c", 0.5, 0, 0.6472], ["In", "1d", 0.5, 0.5, 0.1622], ["In", "1d", 0.5, 0.5, 0.8229]], "relaxed_in": "r²SCAN", "starting_structure": "a calculated one from the Alexandria database"}, "ground_state": {"method": "r²SCAN", "program": "our DFT code", "energy_above_hull_meV_per_atom": 61, "magnetic_order": "ferromagnetic", "kind_of_order_is_decided_in_this_method": false}, "notes_on_the_results": {"notes": ["The remaining notes are on the crystal's structure and ground state.", "The magnetic order is undecided, since a rougher run with opposed spins, which are slight within the atomic spheres, ended near or below parallel spins and wasn't followed up. DFT often gives a metal weak moments that the real one lacks, so this one's may not be real."]}, "run_times": {"this_property": ["Our DFT code, r²SCAN single point with Bader charges (6 atoms, 600 k-points, spin-polarised): 2.7 min on 4 vCPUs (Intel Xeon)."]}}